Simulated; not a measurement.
{"formula": "Y(SH)S", "space_group": "P2_1/m", "property": "Bader charges", "method": {"name": "r²SCAN, with Bader's analysis of the density", "program": "our DFT code", "known_error": "In our tests on over 100 crystals, our DFT code's and VASP's mean charges of an element differed by 0.01 e in the median, and by about 0.3 e at most, in perchlorates, where our DFT code's match a calculation with all the electrons."}, "notes": ["Sites are numbered by element in the order of the structure's list, and are given only where an element's atoms differ by 0.05 e or more.", "A Bader charge is not an oxidation state: in a salt it's usually smaller, and in an alloy it also counts how the atoms share the space.", "Our own script averages the atoms' charges, and gives any maximum of the density on a bond between two like atoms of a non-metal or metalloid to those atoms.", "The remaining notes are on the crystal's structure and ground state.", "The gap in r²SCAN is typically 20 to 30% too narrow, by our tests."], "structure": {"cell": {"a": 5.383, "b": 4.182, "c": 7.218, "beta": 109.18}, "sites": [["Y", "2e", 0.1701, 0.25, 0.3182], ["H", "2e", 0.505, 0.25, 0.9224], ["S", "2e", 0.7213, 0.25, 0.4253], ["S", "2e", 0.7606, 0.25, 0.9389]], "relaxed_in": "r²SCAN", "starting_structure": "a calculated one, made by putting other elements into a structure from the Materials Project or the Crystallography Open Database and relaxing it with the learned potential PET-OMat"}, "values": {"mean_charges_e": {"Y": 2.06, "H": 0.0, "S": -1.03}, "charges_of_unlike_sites_e": {"S1": -1.35, "S2": -0.71}, "mean_basin_volumes_Å3": {"Y": 14.7, "H": 5.8, "S": 28.1}}, "ground_state": {"method": "r²SCAN", "program": "our DFT code", "energy_above_hull_meV_per_atom": 7, "magnetic_order": "none"}, "run_times": {"this_property": ["Our DFT code, r²SCAN single point with Bader charges (8 atoms, 240 k-points): 10 s on 4 vCPUs (Intel Xeon)."]}}